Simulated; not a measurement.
{"material": "amorphous SiO₂/largely crystalline HfO₂ with an oxide layer of 75% Sn and 25% Sc", "family": "dipole layers between amorphous silica and largely crystalline hafnia", "design": {"dopant": "Sc", "codopant": "Sn", "share": 75}, "added_cations_1e14_per_cm2": {"Sc": 1.81, "Sn": 5.44}, "method": "Learned potentials made this structure. NEP89 quenched the two films, and PET-MAD relaxed them, and then, with every mass set to 25 u, melted the middle of the stack at 5000 K, held it at 3200 K for 4.5 ps, cooled it to 1400 K in 9 ps and then to 100 K, and relaxed it. r²SCAN at 500 eV (PAW, Γ point, dipole correction) then relaxed it for up to 12 steps, towards 0.12 eV/Å. Atoms tagged 0 stayed where the potentials put them, and those tagged 2 moved as one body. The undoped stacks' and crystalline oxides' values were calculated beforehand in the DFT code, with the same PAW files. A threshold shift is the vacuum step of a blank, which is the same stack with a layer of HfO₂, less this stack's.", "check_against_measurements": "This method missed its check: for six elements, differences between mean shifts were 0.32 V off, where 0.25 was allowed and predicting no change gives 0.44. That supports a large change's direction, and not its size. The other quantities are unchecked. Measured with Sc alone, in other stacks: −0.05 V for a whole film of its oxide, with fixed charge taken out (Adachi et al., ECS Transactions 11(4), 157, 2007). No measured shift was compared for Sn.", "limits": "There is no silicon channel, gate metal or fixed charge, and the layer was put at the interface by hand. The potentials have no explicit long-range electrostatics. PET-MAD's energies favour large dipoles more than r²SCAN's do, so it probably exaggerates differences between layers. The slab's free faces can set its gap. The melt's height is fixed by an assumed volume for each oxide, which the added thickness mostly repeats.", "note": "This is one small glass. Its step scatters from glass to glass by 0.6 to 1.2 V, depending on the layer, so only the mean of many is a prediction. A state's shares are as the DFT code divides it among the atoms, and another division would give other shares.", "zero_of_the_shifts": "The blank only adds HfO₂ to HfO₂, which should shift nothing, yet its vacuum step lies 0.26 ± 0.05 V from that of the stack with no layer, for an unknown cause. So the zero of these shifts is unsure by about that much, and those from the blank were mostly more negative than the measured ones. This layer's mean shift is negative from the blank and positive from the stack with no layer, so the calculation doesn't show which way it moves a threshold.", "threshold_shift_of_all_cells_V": {"mean": -0.063, "standard_error": 0.071, "cells": 120, "mean_from_the_stack_with_no_layer": 0.221}, "r2SCAN": {"vacuum_step_hafnia_less_silica_eV": -0.24, "slab_gap_eV": 2.309, "highest_filled_state_shares": {"O": 0.96, "Si": 0.0, "Hf": 0.04, "Sn": 0.0, "Sc": 0.0}, "lowest_empty_state_shares": {"O": 0.6, "Si": 0.02, "Hf": 0.06, "Sn": 0.31, "Sc": 0.0}, "threshold_shift_V": -1.049, "largest_force_left_eV_per_angstrom": 0.112, "dopants": {"Sc": {"effective_coordination_number": 4.26, "oxygen_bond_angstrom": 2.058, "share_of_its_oxygens_on_Si": 0.44, "share_of_its_oxygens_on_Hf": 0.67}, "Sn": {"effective_coordination_number": 4.97, "oxygen_bond_angstrom": 2.022, "share_of_its_oxygens_on_Si": 0.42, "share_of_its_oxygens_on_Hf": 0.5}}, "Si_O_Si_bridges": 38, "oxygens_on_one_Si": 19, "O_O_bonds": 0}, "structure_from_the_learned_potentials": {"cell_angstrom": [10.5, 10.5, 29.0], "elements": "O O O Si O Si Si Si Si O O O Si O O Si O O Si O Si O O Si O Si O Si O Si O O O O O Si O O Si O Si O O O O O O Si O O O O O O O Si O Si Si Si Si O Si O O O O O Si O O O O Hf O Hf Hf O O O O O O O O O Hf Hf O O O Hf O Hf O O O O Hf O Hf O O O Hf O Hf Hf O O O O Hf Hf Hf O Hf Hf O Hf O O O Hf Hf Hf O O O Hf O Hf O O O O O O O O Hf O O O O O O O Sn Sn O Sc O Sn O O O O Sn O O O Sn Sc O Sn O", "tags": "10100111100101111100001100001000111111010101001000010001111010110101010022122122122221112121112222212211211121221221111211112212122111212111122211111111111111111111111", "positions_angstrom": [[2.453, 4.949, 10.433], [8.64, 5.703, 7.592], [2.296, 9.784, 9.089], [5.654, 4.928, 6.783], [6.681, 10.021, 8.892], [6.084, 1.008, 9.179], [8.589, 1.401, 12.991], [5.899, 7.964, 10.574], [1.402, 4.682, 9.25], [6.353, 4.644, 8.229], [8.553, 8.902, 7.474], [9.472, 2.02, 14.152], [1.719, 0.686, 8.574], [3.85, 8.376, 13.386], [10.307, 5.062, 12.109], [9.652, 9.306, 11.542], [4.934, 0.947, 10.267], [9.004, 10.387, 12.571], [2.967, 1.622, 6.004], [2.766, 3.223, 5.693], [8.082, 9.222, 8.972], [2.188, 3.916, 8.062], [7.328, 7.898, 9.797], [2.252, 1.785, 11.501], [8.873, 7.211, 5.445], [7.969, 4.474, 8.439], [9.904, 9.843, 5.433], [2.728, 4.519, 6.647], [0.902, 2.531, 12.077], [0.227, 0.651, 5.974], [0.451, 7.987, 6.815], [4.494, 1.259, 5.511], [5.96, 7.084, 14.094], [9.198, 9.686, 10.008], [8.148, 4.41, 10.023], [3.122, 8.45, 9.299], [1.788, 1.593, 9.93], [9.754, 6.453, 14.25], [8.563, 2.838, 6.051], [3.45, 2.771, 12.074], [8.208, 5.837, 6.022], [7.292, 1.908, 9.85], [2.876, 1.287, 7.598], [2.9, 0.408, 12.133], [8.455, 3.114, 7.665], [5.592, 3.574, 5.917], [3.725, 0.372, 17.042], [9.53, 8.482, 6.261], [0.432, 0.506, 7.59], [6.58, 5.996, 5.974], [1.726, 0.815, 5.312], [2.593, 7.906, 10.77], [4.114, 5.325, 6.908], [0.811, 6.047, 8.601], [7.326, 1.817, 5.636], [5.462, 8.582, 13.527], [3.885, 7.585, 16.252], [8.373, 8.045, 17.77], [9.354, 6.287, 12.712], [1.43, 6.865, 7.349], [7.508, 3.149, 10.832], [1.761, 5.754, 6.198], [10.38, 3.596, 11.45], [0.186, 3.799, 9.868], [8.563, 4.352, 5.366], [5.273, 6.527, 11.201], [5.712, 1.647, 7.75], [4.725, 8.442, 9.54], [5.797, 2.002, 6.179], [0.692, 9.668, 11.498], [2.737, 7.598, 7.979], [9.898, 2.016, 5.67], [8.18, 2.982, 21.874], [9.654, 9.981, 23.259], [6.826, 8.269, 20.097], [9.656, 2.981, 23.259], [1.817, 8.231, 22.156], [3.943, 3.354, 18.931], [0.45, 4.729, 23.627], [2.93, 6.481, 21.871], [9.631, 1.214, 19.155], [5.651, 6.483, 21.677], [8.509, 1.232, 23.688], [3.258, 4.731, 23.685], [8.178, 6.484, 21.875], [2.553, 5.937, 18.44], [5.784, 2.892, 19.636], [3.207, 4.435, 17.364], [0.449, 8.232, 23.63], [9.138, 6.666, 18.08], [5.65, 9.981, 21.678], [5.623, 9.887, 19.489], [4.49, 1.04, 19.658], [5.304, 0.7, 15.857], [0.403, 2.98, 21.671], [5.698, 1.231, 23.634], [2.932, 2.981, 21.871], [8.509, 8.233, 23.688], [4.404, 2.98, 23.261], [9.929, 0.704, 16.457], [7.067, 1.232, 22.163], [3.257, 1.232, 23.684], [10.008, 4.129, 16.245], [4.561, 1.497, 14.142], [7.069, 4.732, 22.161], [1.552, 8.374, 19.992], [9.525, 6.012, 16.179], [0.282, 2.427, 15.689], [0.401, 9.98, 21.672], [6.476, 4.777, 20.027], [0.401, 6.482, 21.672], [8.51, 4.734, 23.687], [0.211, 10.124, 19.571], [7.065, 8.233, 22.164], [1.819, 4.73, 22.156], [1.716, 0.944, 19.893], [3.639, 3.325, 14.238], [2.513, 7.892, 18.362], [1.385, 9.232, 14.554], [4.401, 9.981, 23.262], [8.897, 8.301, 16.192], [1.885, 2.551, 14.605], [1.828, 2.817, 17.342], [6.47, 3.709, 16.257], [1.818, 1.232, 22.155], [9.654, 6.482, 23.259], [8.905, 9.37, 18.539], [5.698, 4.731, 23.632], [6.404, 10.421, 17.686], [4.402, 6.48, 23.262], [5.653, 2.98, 21.677], [8.066, 1.102, 17.997], [7.872, 5.735, 12.468], [6.983, 1.131, 19.95], [3.256, 8.231, 23.683], [7.492, 5.548, 15.971], [0.449, 1.232, 23.627], [5.223, 5.27, 17.305], [4.53, 2.962, 16.252], [5.818, 4.099, 14.368], [0.15, 9.344, 16.107], [2.929, 9.982, 21.872], [8.178, 9.982, 21.875], [5.697, 8.231, 23.636], [4.002, 5.168, 13.068], [6.024, 8.855, 11.997], [0.981, 7.231, 16.372], [5.829, 9.589, 14.71], [3.146, 6.231, 11.679], [2.942, 1.528, 18.457], [4.344, 8.269, 19.105], [5.828, 6.642, 19.581], [7.05, 1.775, 15.974], [2.125, 9.152, 12.663], [7.143, 2.972, 18.122], [9.451, 7.748, 11.955], [7.022, 1.449, 12.837], [8.909, 2.723, 11.711], [5.818, 6.822, 16.138], [2.83, 5.031, 15.424], [1.812, 6.989, 13.066], [1.221, 9.53, 17.77], [2.427, 6.982, 14.987], [5.129, 1.513, 12.16], [6.743, 7.7, 17.668], [6.032, 5.284, 12.788], [6.167, 3.589, 11.599]]}, "structure_after_r2SCAN": {"cell_angstrom": [10.5, 10.5, 29.0], "elements": "O O O Si O Si Si Si Si O O O Si O O Si O O Si O Si O O Si O Si O Si O Si O O O O O Si O O Si O Si O O O O O O Si O O O O O O O Si O Si Si Si Si O Si O O O O O Si O O O O Hf O Hf Hf O O O O O O O O O Hf Hf O O O Hf O Hf O O O O Hf O Hf O O O Hf O Hf Hf O O O O Hf Hf Hf O Hf Hf O Hf O O O Hf Hf Hf O O O Hf O Hf O O O O O O O O Hf O O O O O O O Sn Sn O Sc O Sn O O O O Sn O O O Sn Sc O Sn O", "tags": "10100111100101111100001100001000111111010101001000010001111010110101010022122122122221112121112222212211211121221221111211112212122111212111122211111111111111111111111", "positions_angstrom": [[2.455, 4.947, 10.43], [8.64, 5.703, 7.592], [2.328, 9.797, 9.079], [5.654, 4.928, 6.783], [6.681, 10.021, 8.892], [6.066, 0.995, 9.174], [8.601, 1.431, 12.964], [5.937, 7.915, 10.51], [1.41, 4.687, 9.252], [6.353, 4.644, 8.229], [8.553, 8.902, 7.474], [9.391, 2.161, 14.116], [1.719, 0.686, 8.574], [3.89, 8.286, 13.066], [10.309, 5.07, 12.077], [9.608, 9.28, 11.582], [4.9, 0.912, 10.245], [9.116, 10.415, 12.65], [2.967, 1.622, 6.004], [2.766, 3.223, 5.693], [8.082, 9.222, 8.972], [2.188, 3.916, 8.062], [7.346, 7.849, 9.699], [2.204, 1.764, 11.491], [8.873, 7.211, 5.445], [7.969, 4.474, 8.439], [9.904, 9.843, 5.433], [2.728, 4.519, 6.647], [0.864, 2.526, 12.057], [0.227, 0.651, 5.974], [0.451, 7.987, 6.815], [4.494, 1.259, 5.511], [5.944, 7.054, 14.007], [9.114, 9.709, 10.076], [8.14, 4.405, 10.021], [3.139, 8.455, 9.277], [1.74, 1.585, 9.922], [9.818, 6.402, 14.269], [8.563, 2.838, 6.051], [3.409, 2.754, 12.01], [8.208, 5.837, 6.022], [7.267, 1.903, 9.832], [2.876, 1.287, 7.598], [2.78, 0.386, 12.148], [8.455, 3.114, 7.665], [5.592, 3.574, 5.917], [3.491, 0.344, 16.84], [9.53, 8.482, 6.261], [0.432, 0.506, 7.59], [6.58, 5.996, 5.974], [1.726, 0.815, 5.312], [2.582, 7.881, 10.706], [4.114, 5.325, 6.908], [0.811, 6.047, 8.601], [7.326, 1.817, 5.636], [5.457, 8.538, 13.395], [3.758, 7.498, 16.044], [8.163, 8.033, 17.642], [9.347, 6.251, 12.743], [1.43, 6.865, 7.349], [7.503, 3.132, 10.817], [1.761, 5.754, 6.198], [10.368, 3.605, 11.42], [0.182, 3.803, 9.841], [8.563, 4.352, 5.366], [5.317, 6.476, 11.127], [5.712, 1.647, 7.75], [4.741, 8.424, 9.516], [5.797, 2.002, 6.179], [0.66, 9.509, 11.426], [2.737, 7.598, 7.979], [9.898, 2.016, 5.67], [7.957, 2.833, 21.749], [9.431, 9.832, 23.133], [6.61, 8.101, 19.953], [9.432, 2.832, 23.133], [1.593, 8.082, 22.03], [3.784, 3.22, 18.819], [0.226, 4.58, 23.501], [2.706, 6.332, 21.746], [9.485, 1.162, 18.976], [5.427, 6.334, 21.552], [8.285, 1.083, 23.562], [3.034, 4.582, 23.56], [7.955, 6.335, 21.749], [2.447, 5.824, 18.366], [5.598, 2.744, 19.539], [3.083, 4.341, 17.288], [0.226, 8.083, 23.504], [8.924, 6.67, 18.028], [5.426, 9.832, 21.552], [5.441, 9.73, 19.366], [4.301, 0.887, 19.524], [5.16, 0.644, 15.778], [0.18, 2.831, 21.545], [5.475, 1.082, 23.508], [2.709, 2.832, 21.745], [8.286, 8.084, 23.562], [4.18, 2.831, 23.136], [9.901, 0.628, 16.25], [6.844, 1.083, 22.037], [3.033, 1.083, 23.559], [9.904, 4.08, 16.27], [4.53, 1.497, 14.026], [6.845, 4.583, 22.035], [1.308, 8.233, 19.87], [9.392, 5.939, 16.185], [0.233, 2.406, 15.66], [0.177, 9.831, 21.546], [6.259, 4.637, 19.908], [0.178, 6.333, 21.547], [8.287, 4.585, 23.561], [-0.008, 10.041, 19.462], [6.842, 8.084, 22.039], [1.596, 4.58, 22.03], [1.523, 0.814, 19.774], [3.558, 3.291, 14.153], [2.274, 7.778, 18.271], [1.417, 9.02, 14.513], [4.177, 9.832, 23.136], [8.792, 8.266, 16.099], [1.826, 2.481, 14.544], [1.678, 2.739, 17.274], [6.38, 3.633, 16.187], [1.594, 1.082, 22.029], [9.431, 6.333, 23.133], [8.634, 9.369, 18.428], [5.475, 4.581, 23.506], [6.163, 10.374, 17.547], [4.178, 6.331, 23.136], [5.43, 2.831, 21.551], [7.865, 1.018, 17.904], [7.896, 5.604, 12.552], [6.803, 0.986, 19.819], [3.033, 8.082, 23.558], [7.381, 5.488, 15.912], [0.226, 1.083, 23.501], [5.087, 5.224, 17.243], [4.439, 2.905, 16.161], [5.752, 4.054, 14.306], [0.045, 9.28, 15.981], [2.705, 9.832, 21.746], [7.954, 9.833, 21.749], [5.474, 8.082, 23.511], [3.986, 5.144, 13.016], [6.146, 8.792, 11.916], [0.868, 7.15, 16.415], [5.7, 9.569, 14.579], [3.187, 6.25, 11.643], [2.76, 1.403, 18.353], [4.123, 8.18, 18.95], [5.587, 6.478, 19.468], [6.953, 1.704, 15.877], [2.111, 9.076, 12.595], [6.96, 2.884, 18.043], [9.328, 7.742, 12.033], [7.046, 1.411, 12.716], [8.912, 2.714, 11.661], [5.653, 6.733, 16.023], [2.668, 4.949, 15.35], [1.782, 6.918, 12.978], [1.016, 9.462, 17.683], [2.2, 6.88, 14.934], [5.152, 1.565, 12.101], [6.544, 7.726, 17.474], [6.015, 5.259, 12.756], [6.15, 3.575, 11.563]]}, "run_times": ["melt and quench of 2 cells with the learned potential PET-MAD, 64 runs (167 atoms): 2,119 to 5,516 s each on 4 vCPUs (AMD EPYC, Intel Xeon).", "r²SCAN relaxation, 127 runs (167 atoms): 116 to 1,240 s each on 16 vCPUs (AMD EPYC, Intel Xeon).", "HSE06 single point, 4 runs (167 atoms): 439 to 842 s each on 16 vCPUs (AMD EPYC, Intel Xeon)."]}